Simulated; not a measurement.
{"formula": "Ba3Rh(CN)3", "space_group": "P6_3/m", "property": "infrared spectrum", "method": {"name": "r²SCAN, from the harmonic vibrations at Γ and the Born charges", "program": "dft", "known_error": "In our tests of r²SCAN on 200 measured infrared and Raman lines of 41 crystals, half of the frequencies were within 1.6% and nine in ten within 7%, soft ones worst, but no intensity was compared with a measurement."}, "notes": ["By symmetry, the optical modes are 6Ag + 3E1g + 7E2g, seen in Raman spectra alone; 3Au + 6E1u, seen in infrared spectra alone; and 4Bg + 6Bu + 3E2u, seen in neither.", "Only a few kinds of bond are examined in naming a mode's motion, so it may also stretch others.", "The lines are at their harmonic, transverse frequencies. Stability away from Γ wasn't calculated. Intensities are areas, averaged over directions and for a mole of the formula as it's written. A relative one has the largest as 100, and is null where symmetry forbids the line. Brackets give the direction of the field that is absorbed. Only the main shares of the kinetic energy are given."], "structure": {"cell": {"a": 9.269, "c": 5.818}, "sites": [["Ba", "6h", 0.3755, 0.0688, 0.25], ["Rh", "2c", "1/3", "2/3", 0.25], ["C", "6h", 0.1458, 0.698, 0.25], ["N", "6h", 0.0286, 0.7244, 0.25]], "relaxed_in": "r²SCAN", "starting_structure": "a calculated one from the Materials Project"}, "values": {"infrared_active_lines": 9, "strongest_line_cm-1": 1722, "its_intensity_km_per_mol": 8655, "total_intensity_km_per_mol": 11560, "highest_polar_longitudinal_frequency_cm-1": 1768, "lines": [{"frequency_cm-1": 51, "symmetry": "Bu", "relative_intensity": null, "raman_active": false, "kinetic_energy": "Ba 95%"}, {"frequency_cm-1": 52, "symmetry": "E2g", "relative_intensity": null, "raman_active": true, "kinetic_energy": "Ba 70%"}, {"frequency_cm-1": 63, "symmetry": "E1g", "relative_intensity": null, "raman_active": true, "kinetic_energy": "Ba 87%"}, {"frequency_cm-1": 65, "symmetry": "E2g", "relative_intensity": null, "raman_active": true, "kinetic_energy": "Ba 71%, Rh 19%"}, {"frequency_cm-1": 67, "symmetry": "Ag", "relative_intensity": null, "raman_active": true, "kinetic_energy": "Ba 90%"}, {"frequency_cm-1": 72, "symmetry": "E2u", "relative_intensity": null, "raman_active": false, "kinetic_energy": "Ba 90%"}, {"frequency_cm-1": 73, "symmetry": "E1u (⊥ c)", "relative_intensity": 0, "raman_active": false, "kinetic_energy": "Ba 89%"}, {"frequency_cm-1": 75, "symmetry": "Bg", "relative_intensity": null, "raman_active": false, "kinetic_energy": "Rh 52%, Ba 41%"}, {"frequency_cm-1": 86, "symmetry": "Ag", "relative_intensity": null, "raman_active": true, "kinetic_energy": "Ba 97%"}, {"frequency_cm-1": 104, "symmetry": "Au (∥ c)", "relative_intensity": 2, "raman_active": false, "kinetic_energy": "Rh 78%, Ba 19%"}, {"frequency_cm-1": 108, "symmetry": "Bu", "relative_intensity": null, "raman_active": false, "kinetic_energy": "Ba 96%"}, {"frequency_cm-1": 110, "symmetry": "Bg", "relative_intensity": null, "raman_active": false, "kinetic_energy": "Ba 54%, Rh 43%"}, {"frequency_cm-1": 116, "symmetry": "E2g", "relative_intensity": null, "raman_active": true, "kinetic_energy": "Ba 53%, Rh 25%, N 17%"}, {"frequency_cm-1": 123, "symmetry": "E1u (⊥ c)", "relative_intensity": 7, "raman_active": false, "kinetic_energy": "Rh 41%, Ba 36%, N 16%"}, {"frequency_cm-1": 145, "symmetry": "Bu", "relative_intensity": null, "raman_active": false, "kinetic_energy": "N 81%", "motion": "shifts CN groups"}, {"frequency_cm-1": 164, "symmetry": "E2g", "relative_intensity": null, "raman_active": true, "kinetic_energy": "N 68%, Rh 16%", "motion": "shifts CN groups"}, {"frequency_cm-1": 165, "symmetry": "E1u (⊥ c)", "relative_intensity": 7, "raman_active": false, "kinetic_energy": "N 77%", "motion": "shifts CN groups"}, {"frequency_cm-1": 173, "symmetry": "Ag", "relative_intensity": null, "raman_active": true, "kinetic_energy": "N 74%", "motion": "shifts CN groups"}, {"frequency_cm-1": 205, "symmetry": "E1g", "relative_intensity": null, "raman_active": true, "kinetic_energy": "N 75%", "motion": "shifts CN groups"}, {"frequency_cm-1": 207, "symmetry": "Au (∥ c)", "relative_intensity": 6, "raman_active": false, "kinetic_energy": "N 82%", "motion": "shifts CN groups"}, {"frequency_cm-1": 209, "symmetry": "E2u", "relative_intensity": null, "raman_active": false, "kinetic_energy": "N 78%", "motion": "shifts CN groups"}, {"frequency_cm-1": 215, "symmetry": "Bg", "relative_intensity": null, "raman_active": false, "kinetic_energy": "N 87%", "motion": "shifts CN groups"}, {"frequency_cm-1": 375, "symmetry": "Bu", "relative_intensity": null, "raman_active": false, "kinetic_energy": "C 87%", "motion": "turns CN groups"}, {"frequency_cm-1": 377, "symmetry": "Ag", "relative_intensity": null, "raman_active": true, "kinetic_energy": "C 85%", "motion": "turns CN groups"}, {"frequency_cm-1": 484, "symmetry": "E1u (⊥ c)", "relative_intensity": 2, "raman_active": false, "kinetic_energy": "C 66%, N 19%"}, {"frequency_cm-1": 485, "symmetry": "E2u", "relative_intensity": null, "raman_active": false, "kinetic_energy": "C 83%, N 16%", "motion": "turns CN groups"}, {"frequency_cm-1": 486, "symmetry": "E2g", "relative_intensity": null, "raman_active": true, "kinetic_energy": "C 66%, N 18%"}, {"frequency_cm-1": 487, "symmetry": "E1g", "relative_intensity": null, "raman_active": true, "kinetic_energy": "C 83%, N 16%", "motion": "turns CN groups"}, {"frequency_cm-1": 507, "symmetry": "Ag", "relative_intensity": null, "raman_active": true, "kinetic_energy": "N 58%, C 42%", "motion": "shifts CN groups"}, {"frequency_cm-1": 508, "symmetry": "Bu", "relative_intensity": null, "raman_active": false, "kinetic_energy": "N 58%, C 42%", "motion": "shifts CN groups"}, {"frequency_cm-1": 535, "symmetry": "E2g", "relative_intensity": null, "raman_active": true, "kinetic_energy": "C 51%, N 38%", "motion": "shifts CN groups"}, {"frequency_cm-1": 536, "symmetry": "E1u (⊥ c)", "relative_intensity": 5, "raman_active": false, "kinetic_energy": "C 54%, N 37%", "motion": "shifts CN groups"}, {"frequency_cm-1": 550, "symmetry": "Au (∥ c)", "relative_intensity": 4, "raman_active": false, "kinetic_energy": "C 86%", "motion": "turns CN groups"}, {"frequency_cm-1": 551, "symmetry": "Bg", "relative_intensity": null, "raman_active": false, "kinetic_energy": "C 84%", "motion": "turns CN groups"}, {"frequency_cm-1": 1694, "symmetry": "E2g", "relative_intensity": null, "raman_active": true, "kinetic_energy": "C 57%, N 43%", "motion": "stretches C–N"}, {"frequency_cm-1": 1722, "symmetry": "E1u (⊥ c)", "relative_intensity": 100, "raman_active": false, "kinetic_energy": "C 57%, N 43%", "motion": "stretches C–N"}, {"frequency_cm-1": 1767, "symmetry": "Ag", "relative_intensity": null, "raman_active": true, "kinetic_energy": "C 58%, N 42%", "motion": "stretches C–N"}, {"frequency_cm-1": 1781, "symmetry": "Bu", "relative_intensity": null, "raman_active": false, "kinetic_energy": "C 58%, N 42%", "motion": "stretches C–N"}]}, "ground_state": {"method": "r²SCAN", "program": "dft", "energy_above_hull_meV_per_atom": 0, "magnetic_order": "none"}, "notes_on_the_results": {"notes": ["The Born charges, as means over directions and each element's atoms, are 2.49 for Ba, −4.01 for Rh, 1.68 for C and −2.83 for N. A line's dipole needn't follow from the mean Born charges, since their principal values run from 1.01 to 3.98 for Ba, from 0.56 to 3.77 for C and from −5.28 to −1.55 for N.", "The remaining notes are on the crystal's structure and ground state.", "At its size, the gap in r²SCAN is typically 20 to 40% too narrow, by our tests, and can be under half the real one."]}, "run_times": {"this_property": ["r²SCAN DFPT Γ-point phonons, permittivity and Born charges with their ground state (20 atoms, 96 k-points, further k-points of its own for the field's response): 1.8 min on 16 vCPUs (AMD EPYC)."]}}